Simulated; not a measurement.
{"formula": "Na2CuAuBr6", "space_group": "P1", "property": "relaxed structure and formation energy", "method": {"name": "r²SCAN+rVV10", "program": "dft"}, "notes": ["The values with spin–orbit coupling rest on a further run, with no atom moved. All the others leave it out.", "The hull is built from a list of measured and predicted phases of these elements, in the same method. Most of those were relaxed by a learned potential and then loosely by DFT, which in a few left the potential's cell as it was.", "In our tests the cohesive energies of 22 transition metals missed by 0.4 eV per atom on average, and a compound carries its elements' errors in proportion.", "A label such as Na1 counts that element's sites, in the structure's order.", "The formation energy is relative to bcc Na, fcc Cu, fcc Au and solid Br₂.", "Our list of phases has no other structure of this formula, so none was compared.", "r²SCAN binds monovalent Cu in halides too weakly against divalent Cu and the metal, by 0.3 to 0.5 eV for each Cu atom in our tests against measurement. So it makes the real CuCl, CuBr and CuI unstable, and halides with less Cu too stable.", "r²SCAN+rVV10 puts Cu's and Ag's filled d levels too high, so such a compound's gap is typically 1 to 2 eV too narrow, and can close."], "caution": "Some of these results are doubtful; see the notes after them.", "values": {"formation_energy_eV_per_atom": -0.853, "energy_above_hull_meV_per_atom": 51, "cohesive_energy_eV_per_atom": 2.76, "band_gap_eV": 0.22, "gap_is_direct": false, "least_direct_gap_eV": 0.31, "density_g_per_cm3": 4.77, "volume_Å3_per_atom": 27.34, "magnetic_order": "none", "formation_energy_with_spin_orbit_eV_per_atom": -0.85, "band_gap_with_spin_orbit_eV": 0.21, "least_direct_gap_with_spin_orbit_eV": 0.29, "dimensions_of_bonding": 3, "is_polar": true, "nearest_neighbours_Å": {"Cu–Br": 2.33, "Au–Br": 2.49, "Na–Br": 2.84}, "neighbours": {"Na1 and Na2": "6 Br at 2.84 to 3.32 Å [NaBr₆ octahedron, uneven bonds, angles 71 to 111°]", "Cu": "6 Br (2 at 2.33 to 2.34 and 4 at 2.72 to 2.97 Å, the nearest two 178° apart) [CuBr₆ octahedron, uneven bonds, angles 85 to 96°]", "Au": "6 Br (4 at 2.49 to 2.53 and 2 at 3.29 Å) [AuBr₄ square]", "Br1 and Br4": "1 Cu at 2.33 to 2.34 Å, 2 Na at 2.84 to 3.00 Å and 1 Au at 3.29 Å", "Br2, Br3 and Br6": "1 Au at 2.49 to 2.53 Å, 1 Cu at 2.75 to 2.97 Å and 2 Na at 2.94 to 3.05 Å", "Br5": "1 Au at 2.51 Å, 1 Cu at 2.72 Å and 2 Na at 2.95 and 3.32 Å"}, "shortest_distances_of_other_pairs_Å": {"Na–Au": 3.67, "Na–Cu": 3.68}, "lowest_mixture_of_other_formulas": [{"formula": "NaAuBr4", "space_group": "P2_1/c", "share_of_atoms": 0.4, "formation_energy_eV_per_atom": -0.743, "structure_is_from": "OQMD"}, {"formula": "CuBr2", "space_group": "C2/m", "share_of_atoms": 0.3, "formation_energy_eV_per_atom": -0.422, "structure_is_from": "the Materials Project"}, {"formula": "NaBr", "space_group": "Fm-3m", "share_of_atoms": 0.267, "formation_energy_eV_per_atom": -1.8, "structure_is_from": "the Materials Project"}, {"formula": "Au", "share_of_atoms": 0.033}], "energy_above_that_mixture_meV_per_atom": 51}, "structure": {"cell": {"a": 6.834, "b": 7.065, "c": 7.255, "alpha": 67.85, "beta": 62.39, "gamma": 64.6}, "sites": [["Na", "1a", 0, 0, 0], ["Na", "1a", 0.4653, 0.5086, 0.4966], ["Cu", "1a", 0.2973, 0.3195, 0.0788], ["Au", "1a", 0.7957, 0.8156, 0.5823], ["Br", "1a", 0.072, 0.4097, 0.8767], ["Br", "1a", 0.1465, 0.9369, 0.3594], ["Br", "1a", 0.4517, 0.6846, 0.8127], ["Br", "1a", 0.5246, 0.2149, 0.2808], ["Br", "1a", 0.6614, 0.0611, 0.8216], ["Br", "1a", 0.9178, 0.589, 0.3255]], "relaxed_in": "r²SCAN+rVV10", "before_relaxation": {"source": "a calculated one from the Alexandria database", "space_group": "P1", "cell": {"a": 6.942, "b": 7.342, "c": 7.458, "alpha": 71.55, "beta": 64.48, "gamma": 68.25}, "sites": [["Na", "1a", 0, 0, 0], ["Na", "1a", 0.4263, 0.5479, 0.4572], ["Cu", "1a", 0.3516, 0.3246, 0.0083], ["Au", "1a", 0.7805, 0.8205, 0.5696], ["Br", "1a", 0.1011, 0.3919, 0.8505], ["Br", "1a", 0.1194, 0.9454, 0.3636], ["Br", "1a", 0.4528, 0.6802, 0.7909], ["Br", "1a", 0.5253, 0.2396, 0.239], ["Br", "1a", 0.6662, 0.0381, 0.8203], ["Br", "1a", 0.8775, 0.6233, 0.3041]]}}, "notes_on_the_results": {"notes": ["DFT reaches this structure both by itself and after a learned potential has taken the relaxation's first steps. No distortion of lower symmetry was looked for, except any that an order of spins or orbitals brings, so the crystal may be unstable against one.", "With a gap as narrow as this crystal's, r²SCAN+rVV10 can put the wrong valley lowest, as it does in Ge.", "The crystal's relaxation moved far from the starting structure.", "Through its 6 Br, Na1 shares a face with 1 Au, edges with 3 Cu, and corners with 6 Na (Na–Br–Na 115 to 124°) and 3 Au. Through its 6 Br, Na2 shares a face with 1 Cu, edges with 3 Au, and corners with 6 Na (Na–Br–Na 115 to 124°) and 3 Cu. Through its 6 Br, Cu shares a face with 1 Na, edges with 3 Na, and corners with 3 Na and 6 Au. Through its 6 Br, Au shares a face with 1 Na, edges with 3 Na, and corners with 3 Na and 6 Cu.", "No lower state came from starting with parallel or opposed spins.", "The band gap is indirect, from a point near k = (−0.12, 0.04, 0.18) to the zone-boundary point k = (0.5, 0, 0). The least direct gap lies at a point near k = (0.26, 0.01, −0.2). Here k is in the reciprocal axes of the conventional cell.", "Spin–orbit coupling changes the gap by at most a third, and on average narrows the direct gaps by under a third of the least one, so the bands are taken not to be inverted by it."], "on_the_method": {"known_error": "On compounds with a large volume per atom in our tests, it missed measured formation enthalpies by 0.06 eV per atom and volumes by 1.7% on average. Its competing phases and elements may have used any of our builds. Put on one zero, their energies agreed within 0.13 meV per atom in nine of ten, but about one magnetic run in fifty ended in another state."}}, "run_times": {"relaxation_and_ground_state": ["The learned potential PET-MAD, first guess at the structure, which DFT may not use (10 atoms): 14 s on 4 vCPUs (Intel Xeon).", "r²SCAN+rVV10 single point, 14 runs: from 6 s (10 atoms, 48 k-points, spin-polarised, light settings) to 31 s (10 atoms, 150 k-points) on 16 vCPUs, summing to 4.2 min.", "r²SCAN+rVV10 single point, 5 runs (10 atoms, 48 k-points): from 9 s (light settings) to 19 s on 4 vCPUs, summing to 66 s.", "r²SCAN+rVV10 relaxation, 3 runs (10 atoms): from 11 s (48 k-points, 4 steps) to 24 s (80 k-points, 6 steps) on 16 vCPUs (Intel Xeon), summing to 53 s.", "r²SCAN+rVV10 single point with band energies, 3 runs (10 atoms, 90 k-points): from 14 s (bands at 52 k-points) to 22 s (bands at 260 k-points) on 16 vCPUs (Intel Xeon), summing to 52 s.", "r²SCAN+rVV10+SOC single point with band energies, 2 runs (10 atoms, 48 k-points): 19 s (with a search for the band edges over many further k-points) and 26 s (bands at 14 k-points) on 16 vCPUs (Intel Xeon).", "Together these used 1.9 vCPU-hours."]}}